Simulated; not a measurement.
{"formula": "BiF3", "space_group": "Pnma", "property": "Seebeck coefficient against doping and temperature", "of": {"carriers": "holes"}, "method": {"name": "Boltzmann equation at a constant relaxation time, on r²SCAN's bands with spin–orbit coupling", "program": "The DFT code and BoltzTraP2 26.3.1"}, "notes": ["BoltzTraP2 interpolated the bands from 215 k-points that symmetry leaves distinct, and misses further points near the edges by about 1 meV.", "Each mass is that of one parabolic band with as many holes and the same conductivity or Seebeck coefficient.", "The values without an axis are for grains of all orientations side by side.", "While one sign of carrier conducts, the coefficient depends on how the relaxation time changes with energy, and not on its length. The second set of values has scattering in proportion to the density of states, which in doped crystals missed measurements by more, nearly always falling short, and sometimes had the wrong sign.", "Doping only moves the Fermi level in the static crystal's bands, which is crude at 10²¹ per cm³. Phonon drag and polarons are left out, and whether the crystal can be so doped or so heated isn't calculated.", "The remaining notes are on the crystal's structure and ground state.", "Without spin–orbit coupling, the gap in r²SCAN of a compound of Pb, Bi or Po can be far wider than the real one, as it is in PbTe and Bi₂Te₃.", "With spin–orbit coupling a gap in r²SCAN is usually too narrow, so it needn't be nearer the real one than the gap without."], "caution": "Some of these results are doubtful; see the notes after them.", "structure": {"cell": {"a": 6.554, "b": 7.05, "c": 4.814}, "sites": [["Bi", "4c", 0.1373, 0.25, 0.0358], ["F", "4c", 0.4633, 0.25, 0.8759], ["F", "8d", 0.1641, 0.5593, 0.8592]], "relaxed_in": "r²SCAN", "starting_structure": "a calculated one from the Materials Project"}, "values": {"net_doping_per_cm3": [1e+18, 1e+19, 1e+20, 1e+21], "seebeck_coefficient_microvolt_per_K": {"300 K": [742, 544, 345, 149], "600 K": [805, 606, 408, 210], "900 K": [838, 639, 441, 242]}, "seebeck_coefficient_with_scattering_by_density_of_states_microvolt_per_K": {"300 K": [740, 542, 343, 144], "600 K": [791, 593, 394, 194], "900 K": [819, 621, 422, 222]}, "seebeck_coefficient_by_axis_microvolt_per_K": {"a": {"300 K": [736, 538, 340, 145], "600 K": [801, 603, 405, 207], "900 K": [835, 637, 439, 240]}, "b": {"300 K": [760, 561, 362, 163], "600 K": [820, 622, 423, 224], "900 K": [851, 653, 454, 254]}, "c": {"300 K": [735, 537, 338, 142], "600 K": [795, 597, 399, 201], "900 K": [827, 628, 430, 231]}}, "conductivity_over_relaxation_time_1e18_per_ohm_m_s": {"300 K": [0.007, 0.07, 0.71, 7.5], "600 K": [0.0077, 0.077, 0.77, 7.9], "900 K": [0.0079, 0.079, 0.79, 8.0]}, "conductivity_over_relaxation_time_by_axis_1e18_per_ohm_m_s": {"a": {"300 K": [0.0079, 0.079, 0.79, 8.1], "600 K": [0.0083, 0.083, 0.83, 8.5], "900 K": [0.0084, 0.084, 0.84, 8.4]}, "b": {"300 K": [0.0054, 0.054, 0.55, 6.2], "600 K": [0.0067, 0.068, 0.68, 7.3], "900 K": [0.0074, 0.074, 0.74, 7.7]}, "c": {"300 K": [0.0079, 0.079, 0.79, 8.0], "600 K": [0.008, 0.08, 0.81, 8.1], "900 K": [0.0079, 0.079, 0.79, 7.8]}}, "fermi_level_below_the_valence_band_top_eV": {"300 K": [-0.17, -0.11, -0.05, 0.03], "600 K": [-0.37, -0.25, -0.13, 0.01], "900 K": [-0.59, -0.41, -0.23, -0.04]}, "conductivity_mass_in_electron_masses": {"300 K": [4.0, 4.0, 4.0, 3.8], "600 K": [3.7, 3.7, 3.6, 3.5], "900 K": [3.6, 3.6, 3.6, 3.5]}, "seebeck_mass_in_electron_masses": {"300 K": [6.8, 6.8, 6.8, 6.0], "600 K": [5.6, 5.6, 5.5, 5.2], "900 K": [4.8, 4.8, 4.8, 4.6]}, "highest_power_factor_over_relaxation_time_1e10_W_per_m_K2_s": {"300 K": 17, "600 K": 35, "900 K": 47}, "doping_at_that_power_factor_per_cm3": {"300 K": 9e+20, "600 K": 1e+21, "900 K": 1e+21}, "seebeck_coefficient_at_that_power_factor_microvolt_per_K": {"300 K": 158, "600 K": 210, "900 K": 242}, "gap_of_these_bands_eV": 4.22}, "ground_state": {"method": "r²SCAN", "program": "dft", "energy_above_hull_meV_per_atom": 0, "magnetic_order": "none"}, "notes_on_the_results": {"notes": ["The bands have a gap of 4.22 eV, against a gap of 5.32 eV without spin–orbit coupling.", "Within 0.3 eV of their top, the valence bands have maxima at a point near k = (0.15, 0.13, 0) (one valley), at the zone-boundary point k = (0, 0.5, 0) (one valley, 0.04 eV lower) and at Γ (one valley, 0.25 eV lower). Here k is in the reciprocal axes of the conventional cell. Valleys with a barrier of under 15 meV between them count as one.", "The highest power factor is sought among the dopings of 10¹⁷ to 10²¹ per cm³ that give the coefficient the carriers' own sign, and leave the Fermi level within 0.5 eV of the gap. At 600 and 900 K it is still rising at one of those limits."], "on_the_method": {"known_error": "In our only tests with gaps over 1 eV in r²SCAN, on three oxides and TiCoSb, whose gaps reach 2.2 eV, it fell short of all 14 measured coefficients, typically by a third."}}, "run_times": {"this_property": ["r²SCAN+SOC single point with band energies, 2 runs (16 atoms, 48 k-points): 18 s (bands at 45 k-points) and 48 s (bands at 202 k-points) on 16 vCPUs (AMD EPYC).", "BoltzTraP2, band interpolation and Boltzmann transport (16 atoms, 8 bands, 215 irreducible k-points): 4 s on 4 vCPUs (AMD EPYC).", "BoltzTraP2, band interpolation and search for valleys (16 atoms, 8 bands, 215 irreducible k-points): 2 s on 4 vCPUs (AMD EPYC).", "Together these used 18 vCPU-minutes."]}}